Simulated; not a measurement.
{"formula": "CdIn2Se4", "space_group": "I-42m", "property": "Bader charges", "method": {"name": "r²SCAN+rVV10, with Bader's analysis of the density", "program": "our DFT code", "known_error": "In our tests on over 100 crystals, our DFT code's and VASP's mean charges of an element differed by 0.01 e in the median, and by about 0.3 e at most, in perchlorates, where our DFT code's match a calculation with all the electrons."}, "notes": ["A Bader charge is not an oxidation state: in a salt it's usually smaller, and in an alloy it also counts how the atoms share the space.", "Our own script averages the atoms' charges, and gives any maximum of the density on a bond between two like atoms of a non-metal or metalloid to those atoms.", "The remaining notes are on the crystal's structure and ground state.", "The gap in r²SCAN+rVV10 is typically 20 to 30% too narrow, by our tests."], "values": {"mean_charges_e": {"Cd": 0.77, "In": 1.12, "Se": -0.75}, "mean_basin_volumes_Å3": {"Cd": 21.9, "In": 20.9, "Se": 33.7}}, "structure": {"cell": {"a": 5.789, "c": 11.852}, "sites": [["Cd", "2a", 0, 0, 0], ["In", "4d", 0, 0.5, 0.25], ["Se", "8i", 0.2226, 0.2226, 0.3845]], "relaxed_in": "r²SCAN+rVV10", "starting_structure": "a calculated one from the Materials Project"}, "ground_state": {"method": "r²SCAN+rVV10", "program": "our DFT code", "energy_above_hull_meV_per_atom": 0, "magnetic_order": "none"}, "run_times": {"this_property": ["Our DFT code, r²SCAN+rVV10 single point with Bader charges (7 atoms, 200 k-points): 24 s on 4 vCPUs (AMD EPYC)."]}}